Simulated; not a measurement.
{"formula": "BaPuO3", "space_group": "Pm-3m", "property": "magnetic ground state among collinear orders", "method": {"name": "r²SCAN+U (U = 1 eV on Pu)", "program": "dft", "known_error": "Our tests don't give its error for the magnetic order of a compound of Np or Pu, and it can choose the wrong order, or give one to a crystal that really has none."}, "notes": ["The moments are spins alone, and a site's is that within a sphere whose radius is about 0.4 of its atom's shortest bond.", "The values with spin–orbit coupling rest on a further run, with no atom moved and the spins started along c. All the others leave it out. A small change in an actinide's spin doesn't show that the coupling matters little.", "A real form can lie above another if it is made at high pressure or temperature. DFT can also misrank two forms, as r²SCAN puts rutile above anatase, and hcp Co above bcc.", "The moments on plutonium are the spins alone, without the orbital moment, which opposes the spin and is usually as large or larger. The real moments on plutonium, and their order, may be quite different, or they may vanish.", "With spin–orbit coupling a gap in r²SCAN+U is usually too narrow, so it needn't be nearer the real one than the gap without."], "caution": "Some of these results are doubtful; see the notes after them.", "structure": {"cell": {"a": 4.416}, "sites": [["Ba", "1a", 0, 0, 0], ["Pu", "1b", 0.5, 0.5, 0.5], ["O", "3c", 0, 0.5, 0.5]], "relaxed_in": "r²SCAN+U (U = 1 eV on Pu)", "starting_structure": "a calculated one from the Materials Project"}, "values": {"magnetic_order": "antiferromagnetic", "kind_of_order_is_decided_in_this_method": true, "net_moment_μB_per_formula_unit": 0.0, "site_moments_μB": {"Pu": [3.55, -3.55]}, "with_spin_orbit": {"sizes_of_spin_moments_μB": {"Pu": 3.36}}, "without_it_on_the_same_k_points": {"sizes_of_spin_moments_μB": {"Pu": 3.55}}, "list_of_orders": [{"order": "the ground state's order (spins opposed in all of the Pu–Pu pairs at 4.42 Å and none at 6.27 Å)", "energy_meV_per_magnetic_atom": -7.3}, {"order": "spins opposed in 2/3 of the Pu–Pu pairs at 4.42 Å and 2/3 at 6.27 Å", "energy_meV_per_magnetic_atom": -5.8}, {"order": "spins opposed in 2/3 of the Pu–Pu pairs at 4.42 Å and 1/3 at 6.27 Å", "energy_meV_per_magnetic_atom": -5.6}, {"order": "spins opposed in half of the Pu–Pu pairs at 4.42 Å and all at 6.27 Å", "energy_meV_per_magnetic_atom": -3.6}, {"order": "parallel spins", "energy_meV_per_magnetic_atom": 0}]}, "ground_state": {"method": "r²SCAN+U", "program": "dft", "energy_above_hull_meV_per_atom": 43}, "notes_on_the_results": {"notes": ["By their coarse meshes of k-points, the list's energies can be several meV off.", "The crystal lies 43 meV per atom above another structure of this formula, a measured one (COD 2107061) in space group Pnma.", "Spins are opposed in all of the Pu–Pu pairs at 4.42 Å and in none at 6.25 Å. The spins form alternating (111) layers, 2.5 Å apart. The pairs that O bridges at over 140° are Pu–O–Pu at 4.42 Å (180°), all opposed.", "This is the lowest state found from six collinear starts. The list's distances and energies, per Pu, are from rougher runs with fewer k-points, on the structure relaxed from parallel spins. With the two compared states relaxed and with the full k-points, this state lies 7.4 meV per Pu below parallel spins. In rougher runs, whose k-points may differ, another magnetic order lies only 1.5 meV per Pu above the one that is given, and has a gap in r²SCAN+U that is about 0.3 eV narrower. The list leaves out further states, from −3.4 up.", "An order of the f orbitals strains the crystal by up to 0.7%, which is averaged out in the structure that is given.", "The electrons with a U may settle in several states, and this is the lowest that a search found in this cell. The orbitals with a U have less symmetry than the starting structure, and the atoms were free to follow."]}}